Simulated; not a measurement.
{"series": "Films of Nb3B4 (space group Immm) with diffuse faces", "what_changes": "the face and the current's direction", "about": "These values are gathered from the members' own records, and the series may have further members that aren't given here. A pair of members is compared in the methods that have both. The methods disagree on it if two put it in opposite orders, each by more than any stated margin, and it's otherwise too close to tell if one is within that margin. Signs are counted likewise. A percentage is null where the mean size is within the margin. Agreement between methods doesn't show that they're right.", "quantities": [{"quantity": "the resistivity at 10 nm and 295 K, in µΩ cm", "methods_and_checks": ["Plane-wave PAW DFT, on perfect crystals, each at its functional's own 0 K lattice. Each film or square line is a flawless single crystal at 295 K, with the bulk's bands, and with walls that are assumed to scatter every electron diffusely. Grain boundaries, liners, surface states and confinement are left out, so the narrowest widths only show that model's limit. It's solved in the relaxation-time approximation, in which each state takes the transport time of the nearest patch of the Fermi surface in the bulk's full Boltzmann solution for scattering by phonons. A mean is over 192 evenly spread orientations, as for long grains in series. This model passed its lab check on elemental metals' films. With diffuse faces the main method differed from 16 measured rises in resistivity of thin single-crystal films, of 6 elemental metals and nearly all from one laboratory, by 39% on average (12 too low), where our limit for passing is 50%, and gave about half of the one magnet's. It differed from 12 less certain values by a factor of 1.5 on average. An earlier study of this model missed a stricter limit on more films. Lines are unchecked. No compound has a firm check. The indices count a conventional cell whose a, b and c are 3.14, 3.30 and 14.09 Å."], "members": [{"member": "(001), with the current along [100]", "r²SCAN": 10.9, "PBEsol": 10.3, "RPBE": 11.4, "r²SCAN with spin–orbit coupling": 11.0}, {"member": "(001), with the current at right angles to [100]", "r²SCAN": 14.7, "PBEsol": 13.6, "RPBE": 15.2, "r²SCAN with spin–orbit coupling": 15.0}, {"member": "(100), with the current along [010]", "r²SCAN": 17.8, "PBEsol": 16.8, "RPBE": 18.4, "r²SCAN with spin–orbit coupling": 18.1}, {"member": "(100), with the current at right angles to [010]", "r²SCAN": 17.5, "PBEsol": 16.3, "RPBE": 18.1, "r²SCAN with spin–orbit coupling": 17.7}, {"member": "(010), with the current along [100]", "r²SCAN": 12.9, "PBEsol": 12.3, "RPBE": 13.4, "r²SCAN with spin–orbit coupling": 13.0}, {"member": "(010), with the current at right angles to [100]", "r²SCAN": 17.6, "PBEsol": 16.3, "RPBE": 18.1, "r²SCAN with spin–orbit coupling": 17.8}, {"member": "(110), with the current along [1-10]", "r²SCAN": 12.9, "PBEsol": 12.0, "RPBE": 13.4, "r²SCAN with spin–orbit coupling": 13.2}, {"member": "(110), with the current at right angles to [1-10]", "r²SCAN": 16.9, "PBEsol": 15.6, "RPBE": 17.4, "r²SCAN with spin–orbit coupling": 17.1}, {"member": "(101), with the current along [010]", "r²SCAN": 17.6, "PBEsol": 16.6, "RPBE": 18.2, "r²SCAN with spin–orbit coupling": 17.9}, {"member": "(101), with the current at right angles to [010]", "r²SCAN": 17.3, "PBEsol": 16.2, "RPBE": 17.9, "r²SCAN with spin–orbit coupling": 17.6}, {"member": "(011), with the current along [100]", "r²SCAN": 12.8, "PBEsol": 12.2, "RPBE": 13.3, "r²SCAN with spin–orbit coupling": 12.9}, {"member": "(011), with the current at right angles to [100]", "r²SCAN": 17.4, "PBEsol": 16.2, "RPBE": 17.9, "r²SCAN with spin–orbit coupling": 17.7}, {"member": "(111), with the current along [1-10]", "r²SCAN": 12.9, "PBEsol": 12.0, "RPBE": 13.4, "r²SCAN with spin–orbit coupling": 13.2}, {"member": "(111), with the current at right angles to [1-10]", "r²SCAN": 17.1, "PBEsol": 15.8, "RPBE": 17.6, "r²SCAN with spin–orbit coupling": 17.3}], "agreement": {"margin": 0.1, "all methods": {"on_each_member's_sign": {"agree": 14, "disagree": 0}, "on_each_pair's_order": {"agree": 77, "disagree": 4, "too_close_to_tell": 10}}, "PBEsol against r²SCAN": {"on_each_member's_sign": {"agree": 14, "disagree": 0}, "on_each_pair's_order": {"agree": 77, "disagree": 0, "too_close_to_tell": 14}, "mean_difference": -1.01, "mean_absolute_difference_as_percent_of_the_mean_size": 6.5, "mean_absolute_difference_in_changes_between_members_as_percent_of_their_mean_size": 10.9}, "RPBE against r²SCAN": {"on_each_member's_sign": {"agree": 14, "disagree": 0}, "on_each_pair's_order": {"agree": 80, "disagree": 0, "too_close_to_tell": 11}, "mean_difference": 0.529, "mean_absolute_difference_as_percent_of_the_mean_size": 3.4, "mean_absolute_difference_in_changes_between_members_as_percent_of_their_mean_size": 1.6}, "r²SCAN with spin–orbit coupling against r²SCAN": {"on_each_member's_sign": {"agree": 14, "disagree": 0}, "on_each_pair's_order": {"agree": 78, "disagree": 0, "too_close_to_tell": 13}, "mean_difference": 0.229, "mean_absolute_difference_as_percent_of_the_mean_size": 1.5, "mean_absolute_difference_in_changes_between_members_as_percent_of_their_mean_size": 3.3}}}]}